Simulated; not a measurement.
{"material": "amorphous Al₆₈Hf₂₇La₅ oxide", "family": "amorphous high-κ oxides", "design": {"base": "Al", "second": "La", "second_percent": 5, "third": "Hf", "third_percent": 27, "fourth": null, "fourth_percent": 0, "nitrogen": 0}, "nominal_atomic_percent": {"Al": 25.81, "Hf": 10.25, "La": 1.9, "O": 62.05}, "method": "One cell of this glass, which learned potentials quenched from the melt and DFT then relaxed. One cell's values scatter about the glass's. Springs kept the hot anions from pairing. So fast a quench leaves more disorder than a real glass has, and the composition may really crystallise or unmix. VASP then calculated the cells in r²SCAN+rVV10 at one k-point, without spin. A cell counts as relaxed if no force is over 0.15 eV/Å. A learned potential proposes how the ions follow a strain or a field, and directions in which it slides are pinned. That can leave one cell's modulus a fifth too high. The moduli are Voigt's averages, an upper bound. Neighbours are counted within 1.32 times the cation's usual distance to its three nearest anions, and their means are over the cations. The mean bond length averages each kind of bond's median. The formation energy is from the elements' crystals and molecules, whose runs had their own cutoff and k-meshes, with no correction. The electrons' responses are plain r²SCAN's. The spectrum is of independent electrons on a finer mesh, with the empty bands raised by HSE06's shift. Tauc's line is fitted where α is 30,000 to 200,000 per cm, and no gap is given where it ends well below the cells' lowest transitions. The index is at 633 nm, from ε∞ in a finite field, with that spectrum's dispersion.", "check_against_measurements": {"summary": "Against measurements on dense films and bulk glasses of oxides and oxynitrides, this method's mean error, and its root-mean-square error in a change, were: density 1% low and 5% (45 cases); Young's modulus 18% low and 21% (29 cases); index 1% high and 3% (34 cases); dielectric constant κ 3% low and 37% (76 cases); Tauc gap 13% low and 23% (31 cases, and 1 with no value). Over amorphous materials of all sorts, they were 1% high and 2% for 50 bond lengths, and 1% high and 13% for 53 coordination numbers. No formation energy or thermal conductivity was compared.", "properties": {"density": {"bar": "met", "least_change_taken_as_resolved": "12%"}, "Young's modulus": {"bar": "missed, with an error in a change of 21% (23% among films), against a bar of 11% and 64% for predicting no change", "least_change_taken_as_resolved": "26%"}, "refractive index": {"bar": "missed, with an error in a change of 4.1% among films, against a bar of 3.5% and 19% for predicting no change", "least_change_taken_as_resolved": "7%"}, "dielectric constant κ": {"bar": "missed, with an error in a change of 37% (45% among films), against a bar of 15% and 90% for predicting no change", "least_change_taken_as_resolved": "57%"}, "Tauc gap": {"bar": "missed, with an error in a change of 23%, against a bar of 9% and 39% for predicting no change", "least_change_taken_as_resolved": "26%"}, "mean bond length": {"bar": "missed, with an error in a change of 2.7% among films, against a bar of 2% and 22% for predicting no change", "least_change_taken_as_resolved": "4%"}, "mean coordination number": {"bar": "missed, with an error in a change of 13% (15% among films), against a bar of 10% and 69% for predicting no change", "least_change_taken_as_resolved": "17%"}}}, "atoms_in_the_cell": {"Al": 26, "Hf": 10, "La": 2, "O": 62}, "density_g_per_cm3": 5.277, "youngs_modulus_gpa": 140.902, "mean_coordination": 5.132, "mean_bond_length_angstrom": 1.976, "formation_energy_ev_per_atom": -3.365, "static_dielectric_constant": 11.542, "refractive_index": 1.813, "tauc_gap_ev": 5.687, "bulk_modulus_gpa": 114.119, "shear_modulus_gpa": 54.435, "electronic_dielectric_constant": 3.218, "hse06_gap_between_levels_at_gamma_ev": 5.053, "failures": [], "structure_from_the_learned_potential": {"cubic_cell_side_angstrom": 10.567, "positions_angstrom": {"Al": [[7.156, 5.21, 3.449], [2.513, 7.101, 5.897], [8.588, 9.143, 8.991], [3.244, 9.279, 8.047], [0.39, 10.366, 7.681], [4.233, 3.444, 10.086], [7.197, 3.176, 1.203], [3.75, 6.822, 10.339], [9.527, 3.482, 3.956], [7.896, 2.219, 6.334], [8.796, 6.398, 7.889], [10.228, 7.517, 4.91], [6.259, 9.86, 7.241], [0.284, 5.051, 6.741], [0.638, 2.448, 5.87], [7.705, 0.319, 2.757], [8.47, 9.917, 5.905], [2.256, 10.152, 5.197], [5.905, 7.483, 9.017], [10.24, 0.143, 3.97], [6.529, 7.751, 1.539], [4.734, 4.721, 5.308], [3.042, 5.083, 8.154], [4.725, 10.53, 3.435], [8.994, 5.488, 1.064], [6.352, 2.602, 3.969]], "Hf": [[6.546, 4.173, 9.032], [2.535, 5.966, 3.063], [5.892, 7.524, 4.832], [9.686, 1.073, 0.459], [9.243, 8.515, 1.779], [0.867, 7.61, 9.847], [1.572, 4.545, 0.399], [9.7, 2.927, 8.508], [2.293, 9.378, 1.771], [1.974, 1.594, 9.963]], "La": [[2.527, 2.346, 3.146], [3.854, 1.972, 6.845]], "O": [[5.291, 2.963, 5.236], [6.44, 5.452, 5.051], [2.144, 6.071, 9.49], [2.589, 8.796, 6.272], [3.678, 0.508, 4.726], [1.3, 8.994, 8.426], [0.523, 8.369, 1.118], [5.165, 2.801, 8.611], [5.795, 3.277, 0.259], [9.761, 4.99, 8.251], [0.002, 5.861, 0.417], [6.419, 3.802, 2.7], [2.982, 0.367, 8.874], [7.044, 6.224, 8.373], [5.353, 8.991, 3.778], [4.082, 4.52, 6.892], [9.566, 10.458, 2.317], [0.259, 2.989, 10.479], [8.417, 0.263, 4.394], [1.839, 5.932, 7.023], [6.842, 8.996, 8.723], [4.154, 6.715, 5.362], [9.45, 7.606, 9.0], [10.423, 4.179, 5.255], [3.154, 5.753, 1.139], [3.719, 0.166, 2.034], [3.741, 4.656, 3.819], [3.002, 7.905, 2.812], [2.656, 3.574, 9.146], [4.611, 10.096, 7.205], [7.729, 3.425, 7.61], [10.078, 9.275, 5.24], [0.247, 1.035, 8.968], [0.861, 3.384, 7.413], [2.741, 8.327, 0.041], [6.426, 6.741, 2.958], [1.27, 0.584, 6.335], [7.259, 9.325, 1.938], [8.175, 1.826, 1.787], [1.301, 4.426, 2.404], [7.154, 0.649, 6.622], [9.244, 9.864, 7.551], [1.382, 10.179, 3.644], [2.271, 2.74, 5.268], [3.048, 2.834, 0.77], [4.586, 5.244, 9.455], [9.655, 6.597, 6.327], [7.992, 4.394, 0.134], [8.103, 7.03, 0.959], [9.107, 9.799, 10.481], [9.585, 1.882, 6.663], [5.473, 7.433, 0.198], [7.948, 2.934, 4.686], [7.083, 8.686, 6.069], [1.3, 6.854, 4.611], [8.447, 1.912, 9.728], [4.206, 7.741, 8.529], [9.321, 7.493, 3.429], [6.114, 1.039, 3.242], [8.821, 4.748, 2.777], [10.545, 1.963, 3.998], [1.19, 0.611, 0.93]]}}, "structure_relaxed_by_dft": {"cubic_cell_side_angstrom": 10.573, "positions_angstrom": {"Al": [[7.165, 5.211, 3.454], [2.515, 7.107, 5.905], [8.593, 9.147, 8.993], [3.243, 9.281, 8.053], [0.394, 10.378, 7.687], [4.242, 3.442, 10.109], [7.215, 3.176, 1.195], [3.753, 6.815, 10.35], [9.541, 3.495, 3.955], [7.912, 2.223, 6.336], [8.8, 6.395, 7.901], [10.238, 7.522, 4.917], [6.261, 9.874, 7.241], [0.294, 5.053, 6.75], [0.638, 2.458, 5.869], [7.718, 0.327, 2.759], [8.483, 9.927, 5.911], [2.26, 10.164, 5.198], [5.906, 7.487, 9.027], [10.245, 0.143, 3.973], [6.513, 7.78, 1.558], [4.739, 4.731, 5.315], [3.041, 5.078, 8.167], [4.738, 10.518, 3.427], [8.99, 5.517, 1.068], [6.364, 2.599, 3.972]], "Hf": [[6.548, 4.162, 9.042], [2.527, 5.946, 3.077], [5.892, 7.523, 4.831], [9.697, 1.072, 0.463], [9.24, 8.529, 1.771], [0.869, 7.608, 9.844], [1.567, 4.552, 0.403], [9.714, 2.927, 8.514], [2.286, 9.379, 1.757], [1.972, 1.607, 9.964]], "La": [[2.501, 2.302, 3.132], [3.845, 1.983, 6.847]], "O": [[5.303, 2.968, 5.244], [6.441, 5.461, 5.055], [2.143, 6.058, 9.5], [2.585, 8.804, 6.271], [3.692, 0.495, 4.72], [1.298, 8.997, 8.425], [0.506, 8.422, 1.075], [5.155, 2.798, 8.625], [5.806, 3.265, 0.262], [9.778, 4.991, 8.259], [0.002, 5.88, 0.429], [6.441, 3.798, 2.701], [2.962, 0.36, 8.876], [7.048, 6.22, 8.393], [5.34, 8.955, 3.721], [4.084, 4.524, 6.901], [9.576, 10.467, 2.319], [0.266, 2.989, 10.481], [8.427, 0.261, 4.397], [1.844, 5.94, 7.039], [6.847, 8.992, 8.712], [4.151, 6.713, 5.364], [9.457, 7.608, 9.009], [10.429, 4.176, 5.272], [3.143, 5.76, 1.148], [3.722, 0.155, 2.029], [3.769, 4.657, 3.812], [2.948, 7.9, 2.814], [2.66, 3.569, 9.164], [4.608, 10.101, 7.213], [7.742, 3.423, 7.618], [10.092, 9.281, 5.241], [0.245, 1.035, 8.977], [0.883, 3.385, 7.419], [2.74, 8.318, 0.038], [6.449, 6.743, 2.965], [1.279, 0.59, 6.341], [7.27, 9.348, 1.937], [8.19, 1.831, 1.792], [1.29, 4.417, 2.413], [7.17, 0.653, 6.631], [9.256, 9.873, 7.557], [1.384, 10.199, 3.644], [2.275, 2.746, 5.255], [3.05, 2.846, 0.781], [4.586, 5.241, 9.476], [9.66, 6.6, 6.335], [7.995, 4.414, 0.14], [8.089, 7.052, 0.954], [9.099, 9.821, 10.479], [9.602, 1.884, 6.668], [5.466, 7.444, 0.204], [7.964, 2.938, 4.687], [7.082, 8.704, 6.054], [1.299, 6.84, 4.627], [8.451, 1.947, 9.752], [4.201, 7.735, 8.538], [9.359, 7.496, 3.419], [6.124, 1.031, 3.255], [8.832, 4.76, 2.78], [10.552, 1.968, 4.004], [1.196, 0.636, 0.945]]}}, "run_times": ["melt and quench on the learned potential PET-MAD-S 1.6 (with VASP's single points, to correct its pressure), 6 runs (100 to 103 atoms): 7,038 to 7,740 s each on 4 vCPUs (AMD EPYC).", "r²SCAN+rVV10 relaxation in VASP, 6 runs (100 to 103 atoms): 276 to 855 s each on 16 vCPUs (AMD EPYC, Intel Xeon).", "r²SCAN response to a field in VASP, 4 runs (100 to 103 atoms): 744 to 2,358 s each on 16 vCPUs (AMD EPYC, Intel Xeon).", "r²SCAN+rVV10 force constants in VASP, 4 runs (100 to 103 atoms): 544 to 858 s each on 16 vCPUs (AMD EPYC).", "r²SCAN+rVV10 elastic constants in VASP, 6 runs (100 to 103 atoms): 715 to 1,342 s each on 16 vCPUs (AMD EPYC).", "HSE06 levels in VASP, 4 runs (100 to 103 atoms): 125 to 291 s each on 16 vCPUs (AMD EPYC, Intel Xeon).", "r²SCAN optical spectrum in VASP, 4 runs (100 to 103 atoms): 543 to 731 s each on 16 vCPUs (AMD EPYC)."]}